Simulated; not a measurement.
{"formula": "K3ScBr6", "space_group": "P2_1/c", "property": "orbital make-up of the electronic states", "method": {"name": "r²SCAN+rVV10, with Löwdin's projections of the states", "program": "our DFT code", "known_error": "In our tests on 61 crystals, our DFT code and VASP agreed within 0.05 eV on a centre and 1 point on a share nine times in ten, but another choice of orbitals often changes a share by 10 to 60% of itself, and typically moves a centre by 0.1 eV, or by 0.3 for an early metal's d and 0.7 for a metal's p."}, "notes": ["Our DFT code projects the states on free atoms' orbitals, made orthogonal by Löwdin's method, and our own script averages over energy, so counts and shares are approximate.", "A shell's centre is the mean energy of the middle 80% of its filled states, over all its element's atoms, and its marks are the means around their 10% and 90% points. Its count includes its share of the bonds, so a formally empty shell has one too.", "Energies are from the valence-band top, and states are counted down to −17 eV. A shell may have gaps between its marks, so its centre is a mean and needn't be a level. Weight in a distant band can pull a mark far out, and the centre too.", "The shares of the highest filled and the lowest empty state are means over any states that are degenerate with them. Those within 0.3 eV can differ, since a flatter band nearby can outweigh that state.", "The rest of the states lies in shells that aren't named, such as most elements' outer s, or in no orbital, as between the atoms. Most metals' empty p shells aren't projected on, so their neighbours' counts and shares take in part of that weight.", "The d shell of Sc is wide enough to take in part of the neighbours' states, so its weight in the filled states can be too high.", "These states are calculated without spin–orbit coupling, which would split Br 4p.", "The remaining notes are on the crystal's structure and ground state.", "The gap of a halide in r²SCAN+rVV10 is typically 25 to 35% too narrow, by our tests."], "structure": {"cell": {"a": 7.411, "b": 8.155, "c": 13.096, "beta": 123.66}, "sites": [["K", "2a", 0, 0, 0], ["K", "4e", 0.2146, 0.0919, 0.752], ["Sc", "2d", 0.5, 0, 0.5], ["Br", "4e", 0.148, 0.1647, 0.4444], ["Br", "4e", 0.2812, 0.718, 0.4348], ["Br", "4e", 0.399, 0.0407, 0.2735]], "relaxed_in": "r²SCAN+rVV10", "starting_structure": "a calculated one from the Open Quantum Materials Database"}, "values": {"filled_shells": {"K 3p": {"electrons_per_atom": 6.0, "centre_eV": -11.69, "lower_mark_eV": -11.8, "upper_mark_eV": -11.6}, "Sc 3d": {"electrons_per_atom": 1.5, "centre_eV": null, "lower_mark_eV": null, "upper_mark_eV": -1.3}, "Br 4p": {"electrons_per_atom": 5.6, "centre_eV": -1.0, "lower_mark_eV": -2.0, "upper_mark_eV": -0.1}}, "shares_within_0.3_eV_of_the_valence_band_top_percent": {"Br 4p": 99, "the rest": 1}, "shares_within_0.3_eV_of_the_conduction_band_bottom_percent": {"Sc 3d": 88, "Br 4p": 9, "the rest": 4}, "shares_of_the_highest_filled_state_percent": {"Br 4p": 99, "the rest": 1}, "shares_of_the_lowest_empty_state_percent": {"Sc 3d": 88, "Br 4p": 6, "the rest": 6}}, "ground_state": {"method": "r²SCAN+rVV10", "program": "our DFT code", "energy_above_hull_meV_per_atom": 12, "magnetic_order": "none"}, "notes_on_the_results": {"notes": ["Part of Sc 3d lies far down, among the s bands, which pull its lower mark down to −8.2 eV, and can pull its centre too, which comes out at −1.72 eV, so neither is given as a value.", "The highest energy at which K 3p holds most of the states is −11.53 eV, and the next band begins 8.85 eV above that.", "The remaining notes are on the crystal's structure and ground state.", "The crystal lies 12 meV per atom above another structure of this formula, one built by analogy with a form of K₃ScCl₆, in space group P2_1/c too but with its atoms arranged differently."]}, "run_times": {"this_property": ["Our DFT code, r²SCAN+rVV10 single point with density of states (20 atoms, 36 k-points, 280-point k-mesh for the density of states): 35 s on 16 vCPUs (AMD EPYC)."]}}